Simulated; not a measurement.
{"formula": "SrMg2Pd2Sn2", "space_group": "R-3m", "property": "electric field gradients and quadrupole couplings", "method": {"name": "r²SCAN", "program": "our DFT code", "known_error": "In our tests on 74 crystals, 83 quadrupole couplings of various elements lay typically 10% from the measured ones, and within 25% four times in five, though small ones can be far off."}, "notes": ["The gradients are for atoms at rest. Vzz is the tensor's principal value of largest size. A coupling is the size of eQVzz/h, for the isotope's tabulated quadrupole moment Q (Stone, IAEA, INDC(NDS)-0833, 2021).", "Spin–orbit coupling is left out, which can move the gradients at and beside Sn. In our tests it moved some heavy elements' by next to nothing, and Bi's in Bi₂Se₃ by over half.", "The gradient at Pd is what is left of large parts that cancel. In our repeats of gradients over 0.3 × 10²¹ V/m² that passed our other checks, our DFT code's and VASP's sizes differed by over a quarter at 3 of 36 sites of Pd and 12 of 55 of Pt."], "caution": "Some of these results are doubtful; see the notes after them.", "structure": {"cell": {"a": 4.546, "c": 26.842}, "sites": [["Sr", "3a", 0, 0, 0], ["Mg", "6c", 0, 0, 0.1395], ["Pd", "6c", 0, 0, 0.4444], ["Sn", "6c", 0, 0, 0.2517]], "relaxed_in": "r²SCAN", "starting_structure": "a calculated one from the Alexandria database"}, "values": {"sites": {"Sr": {"Vzz_1e21_V_per_m2": 0.12, "asymmetry": 0.0, "isotope": "87Sr", "quadrupole_coupling_size_MHz": 0.905, "highest_NQR_line_MHz": 0.151}, "Mg": {"Vzz_1e21_V_per_m2": 0.88, "asymmetry": 0.0, "Vzz_axis": "along c (towards a neighbouring Sn)", "isotope": "25Mg", "quadrupole_coupling_size_MHz": 4.26, "highest_NQR_line_MHz": 1.28}, "Pd": {"Vzz_1e21_V_per_m2": 0.46, "asymmetry": 0.0, "isotope": "105Pd", "quadrupole_coupling_size_MHz": 7.42, "highest_NQR_line_MHz": 2.23}, "Sn": {"Vzz_1e21_V_per_m2": -4.87, "asymmetry": 0.0}}}, "ground_state": {"method": "r²SCAN", "program": "our DFT code", "energy_above_hull_meV_per_atom": 59, "magnetic_order": "none"}, "notes_on_the_results": {"notes": ["At Sr, Pd and Sn, a coarser mesh of k-points may change the gradient by up to a quarter, or by 0.04 × 10²¹ V/m² where it is small."]}, "run_times": {"this_property": ["Our DFT code, r²SCAN single point with electric field gradients (7 atoms, 2,700 k-points): 12 s on 16 vCPUs (AMD EPYC).", "Our DFT code, r²SCAN single point with electric field gradients (7 atoms, 1,372 k-points): 23 s on 4 vCPUs (AMD EPYC).", "Together these used 4.7 vCPU-minutes."]}}